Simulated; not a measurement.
{"formula": "ScIr4Sn6", "space_group": "I-42m", "property": "Mössbauer parameters", "of": {"nucleus": "193Ir"}, "method": {"name": "r²SCAN", "program": "dft", "known_error": "These runs use the DFT code's usual PAW data, as the ground state did."}, "notes": ["The hyperfine field rests on the calculated magnetic order, leaves out its orbital and dipolar parts, which can be as large, and isn't given as a value. It has hardly been tested at this nucleus, and may be several times off.", "Spin–orbit coupling is left out, which can move the gradients at and beside Ir and Sn. In our tests it moved some heavy elements' by next to nothing, and Bi's in Bi₂Se₃ by over half.", "The gradients are those of the magnetic state, whose order, uneven filling of the orbitals or slight distortion can give a site a gradient or an asymmetry that the structure's symmetry forbids."], "caution": "The crystal's structure or ground state is in some doubt; see the notes after the results.", "structure": {"cell": {"a": 6.935, "c": 9.652}, "sites": [["Sc", "2a", 0, 0, 0], ["Ir", "8i", 0.1905, 0.1905, 0.426], ["Sn", "4c", 0, 0.5, 0], ["Sn", "8i", 0.1567, 0.1567, 0.7078]], "relaxed_in": "r²SCAN", "starting_structure": "a calculated one from the Alexandria database"}, "values": {"sites": {"Ir": {"isomer_shift_mm_per_s": -0.68, "quadrupole_splitting_mm_per_s": -0.74, "Vzz_1e21_V_per_m2": -4.38, "asymmetry": 0.74, "Vzz_axis": "at 59° to its shortest bond (to Sn)", "contact_hyperfine_field_T": null}}}, "ground_state": {"method": "r²SCAN", "program": "dft", "energy_above_hull_meV_per_atom": 87, "magnetic_order": "antiferromagnetic", "kind_of_order_is_decided_in_this_method": false}, "notes_on_the_results": {"notes": ["The parameters are for atoms at rest. Velocities are for the γ ray of 73 keV. The splitting has the sign of eQVzz, for the ground level's tabulated quadrupole moment Q of +751 mb (Stone, IAEA, INDC(NDS)-0833, 2021).", "At Ir the calculation gives a contact hyperfine field of size 3.4 T.", "By Löwdin's projections in the DFT code, Ir's d orbitals hold 8.24 electrons, and dxy + dx²−y² − (dxz + dyz)/2 − dz² is −0.13, with z along the axis of Vzz. These counts move charge from anions to cations, so they compare only between sites with like neighbours, and to about 0.03 electron. A positive imbalance makes Vzz more positive, but uneven p orbitals, which aren't counted, often outweigh it.", "The isomer shift is against Ir metal, from the density at the nucleus by a straight line that is fitted to the measured shifts of 7 sites. So few sites make the known error itself unsure, and five of them are complex ions, which we calculated in salts of our own choice.", "The remaining notes are on the crystal's structure and ground state.", "The magnetic order is undecided, since the lowest states are too close to rank with confidence. DFT often gives a metal weak moments that the real one lacks, so this one's may not be real."]}, "run_times": {"this_property": ["r²SCAN single point with electric field gradients (22 atoms, 392 k-points, spin-polarised): 99 s on 16 vCPUs (Intel Xeon).", "r²SCAN single point with electric field gradients on a coarser k-mesh as a check (22 atoms, 245 k-points, spin-polarised): 72 s on 16 vCPUs (Intel Xeon).", "r²SCAN single point (22 atoms, 192 k-points, spin-polarised): 1.8 min on 16 vCPUs (Intel Xeon).", "Together these used 75 vCPU-minutes."]}}